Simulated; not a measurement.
{"formula": "HgInBr", "space_group": "P4/nmm", "property": "optical response and colour of a metal", "method": {"name": "r²SCAN+rVV10", "program": "dft", "known_error": "In our tests on 21 metals, its reflectance near 633 nm missed the measured one by 4 percentage points in the median, but by 19 to 28 in copper, TiN and AuAl₂, and in an earlier test by 38 in VN."}, "notes": ["The spectrum is that of independent particles, without local fields or spin–orbit coupling. The free electrons' damping isn't calculated, but taken as 0.1 eV. The transitions between bands are smeared by 0.1 eV, and their lifetimes, which would smooth peaks and dips, are left out.", "A reflectance is a flat surface's at normal incidence, and the colour is that of its mirror reflection in daylight. They and ε are means over polarisations. The film is free-standing and has that mean ε, and the sunlight is AM1.5G. The sphere is far smaller than the wavelength, and a value for a range is a mean over photon energy.", "The lowest plasmon is taken as the first energy at which ε₁ rises through zero with an ε₂ under 2, or under 5 if that zero is sharp. The strongest peak of energy loss can lie far higher. Over 8 eV ε₁ often grazes zero, so the plasmon can be many eV wide, and another zero could have counted. Its energy hasn't been tested against measurement."], "caution": "The crystal's structure or ground state is in some doubt; see the notes after the results.", "structure": {"origin_choice": 2, "cell": {"a": 4.286, "c": 9.975}, "sites": [["Hg", "2c", 0.25, 0.25, -0.013], ["In", "2c", 0.25, 0.25, 0.3034], ["Br", "2c", 0.25, 0.25, 0.6113]], "relaxed_in": "r²SCAN+rVV10", "starting_structure": "a calculated one from the Alexandria database"}, "values": {"unscreened_plasma_energy_of_free_electrons_eV": 2.92, "least_unscreened_plasma_energy_over_polarisations_eV": 0.37, "polarisation_of_plasmon_and_onset": "across c", "lowest_plasmon_eV": 9.93, "interband_onset_eV": 0.55, "reflectance_percent": {"450 nm": 38, "550 nm": 35, "633 nm": 34, "650 nm": 33}, "permittivity_at_633_nm": {"ε1": 9.0, "ε2": 6.7}, "interband_ε2": {"0.5 eV": 0.23, "0.75 eV": 2.9, "1 eV": 3.2, "1.25 eV": 3.5, "1.5 eV": 4.4, "2 eV": 7.0, "3 eV": 11, "5 eV": 7.3}, "colour_CIELAB": {"L*": 66, "a*": 1, "b*": -3, "C*": 3}, "sunlight_absorbed_by_an_opaque_piece_percent": 64, "daylight_through_a_10_nm_film_percent": 46, "width_of_hyperbolic_range_eV": 0.55, "absorption_of_a_small_sphere_in_water_um2_per_um3": {"400 to 700 nm": 13, "700 to 1350 nm": 7.2}, "mean_interband_ε2_from_800_to_2500_nm": 3.0}, "ground_state": {"method": "r²SCAN+rVV10", "program": "dft", "energy_above_hull_meV_per_atom": 67, "magnetic_order": "none"}, "notes_on_the_results": {"notes": ["The free electrons' plasma energy is 2.92 eV (3.6 across c and 0.4 along c). The plasmon is given for light polarised across c, where the crystal conducts best. That polarisation's ε₁ first rises through zero at 1.03 eV, but with an ε₂ of 5.2 that is too damped to count as a plasmon. The lowest zero that is sharp, or has little loss, is the plasmon at 9.93 eV.", "Up to 8 eV, the mean ε₂ of the transitions between bands has local peaks of 12 at 2.7 eV and 8.6 at 4.7 eV. For light polarised across c, the ε₂ of the transitions between bands first reaches 1 at 0.55 eV. A clear window, in which it stays under 1 just above the plasmon, is looked for only where the plasmon lies under 5 eV.", "Between 0.5 and 5 eV, a small sphere of it in water absorbs with its most prominent peak at 0.91 eV, where its cross-section for each volume is 13 μm² per μm³ and ε is −3.1 + 5.1i for the polarisation that absorbs most. By 5 eV that cross-section has risen further, to 61. The sphere's plasmon needs ε₁ near −3.5 and a small ε₂.", "From 0.3 eV, the lowest energy that is looked at, to 0.85 eV the crystal is hyperbolic: ε₁ is negative for one polarisation and positive for another, and in both larger in size than ε₂. The loss matters least at 0.48 eV, where ε is −40 + 11i across c and 11 + 0.15i along c. Its upper end is set by the negative ε₁, and just beyond it ε is −5.0 + 5.3i across c.", "The remaining notes are on the crystal's structure and ground state.", "The crystal's relaxation moved far from the starting structure."]}, "run_times": {"this_property": ["r²SCAN+rVV10 single point with independent-particle optics (6 atoms, 294 k-points, 147-point k-mesh for the optics, 92 bands, k·p interpolation between the k-points): 53 s on 4 vCPUs (Intel Xeon)."]}}